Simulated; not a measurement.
{"formula": "NaNdSe2", "space_group": "R-3m", "property": "band gap under pressure", "method": {"name": "r²SCAN+rVV10, from cells of slightly less and more volume with the shape and atoms relaxed, at 0 K", "program": "our DFT code", "known_error": "In our tests of r²SCAN on nine mostly stiff crystals without moments, the gap's dE/d ln V was on average 1.0 eV from the measured one and its dE/dP 7 meV per GPa, though a soft crystal's error per GPa can be many times that; none of those tests used our PAW files with 4f in the core."}, "notes": ["With 4f held in the core, the band edges are those of the other electrons, and the real crystal may have a 4f level between them.", "The remaining notes are on the crystal's structure and ground state.", "Nd is calculated as trivalent, with its 4f electrons held in the core, so their moment and levels are left out. Its PAW file is pslibrary's, regenerated with an added f projector that was set by agreement with VASP.", "The gap in r²SCAN+rVV10 is usually too narrow, but the 4f levels that are left out, above all Pr's and Tb's, can really lie inside a wide gap, and make the real one narrower still."], "caution": "Some of these results are doubtful; see the notes after them.", "values": {"gap_slope_with_pressure_meV_per_GPa": null, "gap_slope_with_log_volume_eV": null, "least_direct_gap_slope_with_log_volume_eV": 2.06, "hydrostatic_bulk_modulus_GPa": 39.8}, "structure": {"cell": {"a": 4.248, "c": 20.638}, "sites": [["Na", "3a", 0, 0, 0], ["Nd", "3b", 0, 0, 0.5], ["Se", "6c", 0, 0, 0.2468]], "relaxed_in": "r²SCAN+rVV10", "starting_structure": "a calculated one from the Materials Project"}, "ground_state": {"method": "r²SCAN+rVV10", "program": "our DFT code", "energy_above_hull_meV_per_atom": 0, "band_gap_eV": 2.08, "magnetic_order_without_4f_moments": "none"}, "notes_on_the_results": {"notes": ["With 2% less and more volume (steps of 0.02 in ln V), and the shape and atoms relaxed, the pressure changes by +0.83 and −0.76 GPa, which is a bulk modulus of 39.8 GPa. Each 1% of volume changes a by 0.24% and c by 0.51%.", "The r²SCAN+rVV10 gap changes by −66 meV when squeezed and by +41 meV when stretched. Those make no single slope. The squeezed side alone gives a dE/d ln V of 3.32 eV and the stretched side 2.07, and neither counts as a result.", "The least direct gap changes by −43 meV when squeezed and by +40 meV when stretched, so its dE/d ln V is 2.06 eV and its dE/dP is −51.8 meV per GPa."]}, "run_times": {"this_property": ["Our DFT code, r²SCAN+rVV10 relaxation in a fixed cell, 5 runs (4 atoms, 392 k-points): from 11 s (1 step) to 16 s (2 steps) on 4 vCPUs (AMD EPYC), summing to 67 s.", "Our DFT code, r²SCAN+rVV10 single point with band energies, 3 runs (4 atoms, 108 k-points, bands at 39 k-points): 7 to 8 s each on 4 vCPUs (AMD EPYC), summing to 22 s.", "Together these used 5.9 vCPU-minutes."]}}